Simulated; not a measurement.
{"formula": "Ba2RhRuO6", "space_group": "C2/m", "property": "Bader charges", "method": {"name": "r²SCAN, with Bader's analysis of the density", "program": "our DFT code", "known_error": "In our tests on over 100 crystals, our DFT code's and VASP's mean charges of an element differed by 0.01 e in the median, and by about 0.3 e at most, in perchlorates, where our DFT code's match a calculation with all the electrons."}, "notes": ["A Bader charge is not an oxidation state: in a salt it's usually smaller, and in an alloy it also counts how the atoms share the space.", "Our own script averages the atoms' charges, and gives any maximum of the density on a bond between two like atoms of a non-metal or metalloid to those atoms.", "Electrons between the atoms, as in an electride, count as an atom's unless the density has a maximum there.", "The remaining notes are on the crystal's structure and ground state.", "Without a U, r²SCAN can turn an insulating oxide or halide with moments into a metal.", "r²SCAN can give a metal moments that are too large, or that the real one lacks, and can choose the wrong order."], "caution": "The crystal's structure or ground state is in some doubt; see the notes after the results.", "structure": {"cell": {"a": 9.84, "b": 5.678, "c": 5.701, "beta": 125.38}, "sites": [["Ba", "4i", 0.2502, 0, 0.7501], ["Rh", "2a", 0, 0, 0], ["Ru", "2d", 0, 0.5, 0.5], ["O", "4i", 0.2551, 0, 0.2295], ["O", "8j", 0.0134, 0.2548, 0.2687]], "relaxed_in": "r²SCAN", "starting_structure": "a calculated one from the Alexandria database"}, "values": {"mean_charges_e": {"Ba": 1.6, "Rh": 1.47, "Ru": 2.01, "O": -1.11}, "mean_basin_volumes_Å3": {"Ba": 20.4, "Rh": 11.3, "Ru": 9.9, "O": 11.3}}, "ground_state": {"method": "r²SCAN", "program": "our DFT code", "energy_above_hull_meV_per_atom": 45, "magnetic_order": "ferromagnetic"}, "notes_on_the_results": {"notes": ["The remaining notes are on the crystal's structure and ground state.", "The ground state leaves out spin–orbit coupling, which is strong on Ru, and can change or remove the moments, and with them the order and any gap."]}, "run_times": {"this_property": ["Our DFT code, r²SCAN single point with Bader charges (10 atoms, 720 k-points, spin-polarised): 42 s on 16 vCPUs (Intel Xeon)."]}}